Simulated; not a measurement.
{"formula": "NaBeInF4", "space_group": "P2_1/m", "property": "electric field gradients and quadrupole couplings", "method": {"name": "r²SCAN+rVV10", "program": "dft", "known_error": "In our tests on 74 crystals, 83 quadrupole couplings of various elements lay typically 10% from the measured ones, and within 25% four times in five, though small ones can be far off."}, "notes": ["The gradients are for atoms at rest. Vzz is the tensor's principal value of largest size. A coupling is the size of eQVzz/h, for the isotope's tabulated quadrupole moment Q (Stone, IAEA, INDC(NDS)-0833, 2021). A site's number counts its element's sites in the structure's order.", "Spin–orbit coupling is left out, which can move the gradients at and beside In. In our tests it moved some heavy elements' by next to nothing, and Bi's in Bi₂Se₃ by over half.", "The remaining notes are on the crystal's structure and ground state.", "The gap of a halide in r²SCAN+rVV10 is typically 25 to 35% too narrow, by our tests."], "structure": {"cell": {"a": 5.068, "b": 5.25, "c": 7.618, "beta": 100.21}, "sites": [["Na", "2e", 0.2102, 0.25, 0.474], ["Be", "2e", 0.6812, 0.25, 0.3275], ["In", "2e", 0.8596, 0.25, 0.8557], ["F", "2e", 0.3959, 0.25, 0.2267], ["F", "2e", 0.6646, 0.25, 0.5362], ["F", "4f", 0.1473, 0.513, 0.6975]], "relaxed_in": "r²SCAN+rVV10", "starting_structure": "a calculated one from the Alexandria database"}, "values": {"sites": {"Na": {"Vzz_1e21_V_per_m2": -0.93, "asymmetry": 0.48, "isotope": "23Na", "quadrupole_coupling_size_MHz": 2.34, "highest_NQR_line_MHz": 1.22}, "Be": {"Vzz_1e21_V_per_m2": -0.25, "asymmetry": 0.74, "isotope": "9Be", "quadrupole_coupling_size_MHz": 0.315, "highest_NQR_line_MHz": 0.172}, "In": {"Vzz_1e21_V_per_m2": -6.65, "asymmetry": 0.37, "Vzz_axis": "at 36° to its shortest bond (to F)", "isotope": "115In", "quadrupole_coupling_size_MHz": 124, "highest_NQR_line_MHz": 20.5}, "F1": {"Vzz_1e21_V_per_m2": 4.91, "asymmetry": 0.28}, "F2": {"Vzz_1e21_V_per_m2": 6.58, "asymmetry": 0.01}, "F3": {"Vzz_1e21_V_per_m2": 6.52, "asymmetry": 0.06}}}, "ground_state": {"method": "r²SCAN+rVV10", "program": "dft", "energy_above_hull_meV_per_atom": 45, "magnetic_order": "none"}, "notes_on_the_results": {"notes": ["By Löwdin's projections, In's p orbital along the axis of Vzz holds 0.27 electrons, and the two across it 0.20 each on average. These counts move charge from anions to cations, so they compare only between sites with like neighbours, and to about 0.03 electron. In our tests an imbalance of under 0.2 electron followed the gradient poorly."]}, "run_times": {"this_property": ["r²SCAN+rVV10 single point with electric field gradients (14 atoms, 200 k-points): 9 s on 16 vCPUs (Intel Xeon).", "r²SCAN+rVV10 single point (14 atoms, 200 k-points): 8 s on 16 vCPUs (Intel Xeon).", "Together these used 4.5 vCPU-minutes."]}}